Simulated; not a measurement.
{"step": "Hf(MeCp)(NH2)* → Hf(MeCp)* + NH2*", "abbreviations": {"MeCp": "methylcyclopentadienyl, C6H7"}, "face": "HfN(100)", "about": "Part of a network of reactions for the thermal atomic layer deposition of HfN on itself. The slab was cut from the crystal at rev-vdW-DF2's lattice (a = 4.529 Å), and is 6.9 Å thick, with its lowest 50% of atoms held and Hf and N outermost. In rev-vdW-DF2 it had the lowest surface energy of 6 endings with the film's own formula, of 6 low-index faces that aren't polar, each in its smallest cell. In rev-vdW-DF2's tests of this slab with Cl, CO and an adatom, a finer k-mesh than the energies' moved an energy of adsorption by up to 0.02 eV (1.1%), a wider cell (where the site was the same) by 0.01 eV (0.6%), and more held layers by 0.07 eV (3.0%), where the percentages are of those energies' mean size. Its low work function can bring the program's warning of density in the vacuum, but 7.5 Å more vacuum moved the energies of NH₃, NH₂ and Br by at most 0.001 eV (0.1% of their binding). Vibrations are taken on a rigid slab, so by the reduced mass the stretch of a bond to one of its N, other than H's, can be a quarter or more too low.", "method": "Plane-wave PAW DFT in our DFT code. rev-vdW-DF2 made the structures and vibrations, from starts that learned potentials proposed, and r²SCAN+rVV10, optB88-vdW and RPBE are single points on those structures. optB88-vdW is close kin to rev-vdW-DF2, so their agreement shows little, and RPBE has no dispersion, so it binds large fragments too weakly. A star marks what is adsorbed. Each fragment is alone in its cell on a clean face, where a film that grows is crowded and rough. Energies are electronic, with no zero-point energy unless they say so. The slab is Hf40N40, with its lowest 40 atoms held, in a cell of 1.03 nm² by 27.5 Å, with a dipole correction. Its k-mesh is 2×2 shifted for structures and 3×3 for energies, which are extrapolated from a Gaussian smearing of 0.2 eV. Each energy had a search for lower electronic states. rev-vdW-DF2's also tested for a magnet, and the other methods have spin only where it found one. Wavenumbers are with the slab held still, so by the reduced mass the stretch of a bond to one of its atoms is too low, by up to about half where that atom is much the lighter. Reactants and products are each at their lowest found, and apart, from runs that aren't among those timed here. Atoms count as bonded within 1.22 times the sum of their covalent radii plus 0.1 Å, and hollows of different stacking aren't told apart.", "search": "The learned potential PET-MAD began 18 scans and 40 guesses with the bonds half made, and refined the lowest, which it also tried at 24 other places. Another learned potential climbed from 32 copies of the lowest tops. DFT tried 3 of the lowest paths, and a lower one may exist. Moves between sites and conformers are taken to be faster than the step. One calculator jumped between all these structures, which is the likely cause of any warning on its trajectory's energy.", "known_errors": ["Against 15 barriers of small molecules on Ru, Rh, Ir and NiAl, derived from measurements (three are those of functionals that match molecular beams, one of them RPBE), the mean absolute error was 0.41 eV (46% of the mean size) in rev-vdW-DF2, 0.50 (55%) in r²SCAN+rVV10, 0.35 (39%) in optB88-vdW and 0.16 (18%) in RPBE. On average rev-vdW-DF2 put the 7 from the gas 0.56 eV (77%) too low, the 5 splittings on the surface 0.29 eV (31%) too low and the 3 recombinations 0.28 eV (22%) too high. In rev-vdW-DF2, 29 differences between them of over 0.2 eV (0.87 on average) were 58% off, and 86% had the right sign. So rev-vdW-DF2 missed our pass mark (0.2 eV and 25%, with differences under 50% off and 85% right in sign). RPBE met it. Trends between faces are barely tested. No measured case had a halogen, a precursor or a large ligand, or was on Mo or a silicide.", "In all 26 whole reactions that were checked against tabulated enthalpies (of metal halides, carbonyls and RuO₄), all four methods put the way from the gaseous precursor to the film too far uphill, by a mean 1.6 to 1.9 eV a molecule (47% to 57% of the mean size). Their spread doesn't show this error, and how it's shared among the steps is unknown.", "A random 162 steps were searched again on PET-MAD alone, about three times as hard and from another seed. In rev-vdW-DF2 its top was over 0.1 eV lower (about 14% of a typical barrier) in 24, and that much higher in 11. Only 10 of the lower ones were converged saddles that lead to the products, and those were at most 0.5 eV lower.", "As a test of the program alone, VASP made r²SCAN+rVV10 single points on the same structures for 1099 steps of smaller fragments without spin. Its barriers differed from our DFT code's by a mean 0.004 eV (0.6% of their mean size), and by at most 0.03."], "outcome": "The top is a saddle that was converged on DFT's forces, with a negative curvature along its mode. DFT relaxations from its two sides gave the structures before and after it. Those could stop at 0.05 eV/Å, so either may be a shelf and no true minimum.", "top_above_the_reactants_eV": {"rev-vdW-DF2": 1.48, "r²SCAN+rVV10": 1.46, "optB88-vdW": 1.41, "RPBE": 1.24, "range": "0.24 eV, 17% of their mean size (0.07 eV without RPBE)"}, "reaction_energy_eV": {"rev-vdW-DF2": 1.22, "r²SCAN+rVV10": 1.11, "optB88-vdW": 1.15, "RPBE": 0.87, "range": "0.35 eV, 32% of their mean size (0.11 eV without RPBE)", "signs": "agree"}, "rates": {"about": "By transition-state theory, at kT/h over the highest in free energy of the top and the two sides, with no tunnelling, diffusion or count of equivalent paths. Where two fragments meet, a constant is per site, and is to be multiplied by both coverages. The adsorbate's atoms vibrate harmonically on a rigid slab, with imaginary modes and those under 50 cm⁻¹ raised to that, which understates the entropy of what is loosely bound.", "°C": [200, 300, 400], "forward": {"rev-vdW-DF2_zero_point_change_to_the_top_eV": 0.0, "rev-vdW-DF2_prefactor_over_the_top_at_300_°C_per_s": "7.0e+12", "log10_rate_constant_per_s": {"rev-vdW-DF2": [-3.0, -0.2, 1.8], "r²SCAN+rVV10": [-2.7, 0.0, 1.9], "optB88-vdW": [-2.2, 0.4, 2.3], "RPBE": [-0.4, 1.9, 3.6], "range": [2.6, 2.1, 1.8], "range_without_RPBE": [0.8, 0.6, 0.5]}}, "backward": {"rev-vdW-DF2_zero_point_change_to_the_top_eV": -0.03, "rev-vdW-DF2_prefactor_over_the_top_at_300_°C_per_s": "5.5e+12", "log10_rate_constant_per_s": {"rev-vdW-DF2": [10.2, 10.7, 11.0], "r²SCAN+rVV10": [9.3, 10.0, 10.4], "optB88-vdW": [10.2, 10.7, 11.0], "RPBE": [9.1, 9.8, 10.3], "range": [1.1, 0.9, 0.7], "range_without_RPBE": [0.9, 0.7, 0.6]}}}, "in_rev-vdW-DF2": {"apart": {"Hf(MeCp)(NH2)*": "Hf to 4 Hf and 1 N; C to 1 Hf; N to 1 Hf", "Hf(MeCp)*": "Hf to 4 Hf and 1 N", "NH2*": "N to 2 Hf"}, "along_the_path": {"before": {"eV_against_the_top_on_the_structures_mesh": -1.43, "parting_Hf1–N15_Å": 2.18, "bonded": "Hf to 4 Hf and 1 N; C to 1 Hf; N to 1 Hf"}, "top": {"eV_against_the_top_on_the_structures_mesh": 0.0, "parting_Hf1–N15_Å": 3.22, "bonded": "Hf to 4 Hf and 1 N; N to 2 Hf"}, "after": {"eV_against_the_top_on_the_structures_mesh": -0.27, "parting_Hf1–N15_Å": 3.9, "bonded": "Hf to 4 Hf and 1 N; N to 2 Hf"}}, "at_the_top": {"bonds_to_the_slab_Å": {"Hf1–N(s)": [2.14], "Hf1–Hf(s)": [3.08, 3.15, 3.17, 3.21], "N15–Hf(s)": [2.22, 2.81]}, "own_bonds_Å": {"Hf1–C6": 2.54, "C2–C6": 1.5, "Hf1–C7": 2.5, "C6–C7": 1.42, "Hf1–C9": 2.49, "C7–C9": 1.43, "Hf1–C11": 2.5, "C9–C11": 1.42, "Hf1–C13": 2.52, "C6–C13": 1.42, "C11–C13": 1.42}, "bader_charge_e": -0.32, "bader_charges_e": {"Hf1": 0.99, "C2": 0.04, "C6": -0.12, "C7": -0.18, "C9": -0.17, "C11": -0.17, "C13": -0.17, "N15": -1.28}, "work_function_eV": {"clean": 2.87, "with_it": 3.25}, "d_band_centre_of_the_bonded_atoms_when_clean_eV": 1.44, "moment_of_the_cell_μB": 0.52, "largest_move_of_a_slab_atom_Å": 0.18, "wavenumbers_cm-1": "207i 39 48 53 81 89 119 123 163 194 267 276 324 341 414 522 579 588 593 625 648 738 750 799 824 844 922 961 1006 1017 1030 1052 1219 1225 1348 1353 1367 1387 1421 1436 1477 1478 2914 2965 2979 3121 3125 3134 3151 3329 3425", "structure_Å": "Hf1 0.00 0.00 2.11; C2 1.03 -3.00 3.75; H3 2.03 -2.90 3.31; H4 0.42 -3.62 3.06; H5 1.13 -3.56 4.69; C6 0.40 -1.67 3.98; C7 -1.00 -1.38 3.95; H8 -1.78 -2.09 3.72; C9 -1.18 0.00 4.29; H10 -2.14 0.51 4.38; C11 0.10 0.56 4.54; H12 0.31 1.58 4.83; C13 1.07 -0.47 4.33; H14 2.15 -0.36 4.45; N15 0.61 3.16 1.95; H16 -0.29 3.03 2.42; H17 1.31 3.40 2.66; Hf(s) -2.03 1.11 -0.05; Hf(s) 1.10 2.18 0.02; Hf(s) 2.12 -0.93 -0.03; Hf(s) -0.96 -2.00 -0.04; N(s) 0.06 0.12 -0.03; Hf(s) 0.09 5.08 -0.04"}}, "run_times": ["a search for a fragment's poses with the learned potential PET-MAD (97 atoms): 577 s on 16 vCPUs (Intel Xeon).", "a search for a step's saddles with the learned potential PET-MAD (97 atoms): 579 s on 16 vCPUs (AMD EPYC).", "rev-vdW-DF2 search for a saddle and its ends in our DFT code, with the learned potential PET-MAD choosing the steps (97 atoms): 8,004 s on 16 vCPUs (Intel Xeon).", "rev-vdW-DF2 relaxation of a slab in our DFT code (80 atoms): 41 s on 16 vCPUs (AMD EPYC).", "rev-vdW-DF2 single point on a slab in our DFT code, with a search for lower electronic states, 3 runs (80 to 97 atoms): 36 to 970 s each on 16 vCPUs (AMD EPYC).", "r²SCAN+rVV10 single point on a slab in our DFT code, with a search for lower electronic states, 2 runs (80 to 97 atoms): 328 to 1,236 s each on 16 vCPUs (AMD EPYC, Intel Xeon).", "optB88-vdW single point on a slab in our DFT code, with a search for lower electronic states, 2 runs (80 to 97 atoms): 99 to 2,548 s each on 16 vCPUs (Intel Xeon).", "RPBE single point on a slab in our DFT code, with a search for lower electronic states, 2 runs (80 to 97 atoms): 116 to 592 s each on 16 vCPUs (Intel Xeon).", "searches for saddles and their ends with a learned potential, and not DFT (97 atoms): 26 s on one shared H100.", "rev-vdW-DF2 force constants of an adsorbate by finite differences in our DFT code, 3 runs (97 atoms): 1,139 to 2,844 s each on 16 vCPUs (AMD EPYC, Intel Xeon)."]}